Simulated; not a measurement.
{"formula": "Mg2HgZn2Se5", "space_group": "I-4m2", "property": "spin–orbit splittings at the band edges", "method": {"name": "r²SCAN with spin–orbit coupling", "program": "dft", "known_error": "In our tests on 11 semiconductors with no atom heavier than tellurium, r²SCAN's split-off energies were typically 5% under the measured ones (in Carrier and Wei, arXiv:cond-mat/0403409), while its gaps are usually too narrow, and its spin splittings have had only one test against measurement (Sakano et al., arXiv:1205.3005)."}, "notes": ["The bands, and so the gap, were made self-consistent with spin–orbit coupling, with no atom moved.", "The remaining notes are on the crystal's structure and ground state.", "The gap in r²SCAN+rVV10 is typically 20 to 30% too narrow, by our tests."], "values": {"r²SCAN_gap_without_the_coupling_eV": 1.45, "r²SCAN_gap_with_the_coupling_eV": 1.36, "valence_top_at": "Γ", "conduction_bottom_at": "Γ", "valence_split_off_energy_eV": 0.31, "valence_spin_splitting_meV": 1, "valence_spin_splitting_coefficient_α_eV_Å": 0.07, "conduction_spin_splitting_meV": 0, "conduction_spin_splitting_coefficient_α_eV_Å": 0.07}, "structure": {"cell": {"a": 4.123, "c": 29.508}, "sites": [["Mg", "4e", 0, 0, 0.1988], ["Hg", "2a", 0, 0, 0], ["Zn", "4e", 0, 0, 0.3985], ["Se", "2c", 0, 0.5, 0.25], ["Se", "4f", 0, 0.5, 0.0562], ["Se", "4f", 0, 0.5, 0.6476]], "relaxed_in": "r²SCAN+rVV10", "starting_structure": "a calculated one, made by putting other elements into a structure from the Materials Project or the Crystallography Open Database and relaxing it with the learned potential PET-OMat"}, "ground_state": {"method": "r²SCAN+rVV10", "program": "dft", "energy_above_hull_meV_per_atom": 29, "magnetic_order": "none"}, "notes_on_the_results": {"notes": ["Without the coupling, the valence edge at Γ has three levels within 281 meV. With it, the second pair of levels there lies 96 meV lower than the first, and the third 455 meV lower. That fits one threefold level which the crystal field has split, with a split-off energy of 307 meV, though the levels' orbitals weren't examined.", "Without the coupling, the conduction edge isn't a threefold level that lies clear of the other bands, so it gets no split-off energy.", "Spins at the valence edge: the band's two branches lie within 1 meV of each other. Near Γ they part by 2αk, with a linear coefficient α of 0.07 eV Å across [0 0 1] and next to nothing along it. The two branches carry next to no spin.", "Spins at the conduction edge: the band's two branches lie within 1 meV of each other. Near Γ they part by 2αk, with a linear coefficient α of 0.07 eV Å across [0 0 1] and next to nothing along it. The spins turn the opposite way to k as k goes round the point, in Dresselhaus's pattern. Their component along any one axis makes up at most 50% of their squared length, with each direction of k weighted by its splitting squared."]}, "run_times": {"this_property": ["r²SCAN single point, 2 runs (10 atoms): 8 s (49 k-points) and 17 s (243 k-points) on 4 vCPUs (AMD EPYC).", "r²SCAN single point with band energies, 4 runs (10 atoms, 49 k-points): from 10 s (bands at 4 k-points) to 20 s (bands at 33 k-points) on 4 vCPUs, summing to 54 s.", "r²SCAN+SOC single point with band energies (10 atoms, 49 k-points, with a search for the band edges): 2.4 min on 16 vCPUs (Intel Xeon).", "Together these used 44 vCPU-minutes."]}}